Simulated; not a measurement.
{"formula": "Cs3La2PaSe6", "space_group": "C2/m", "property": "altermagnetism and spin splitting", "method": {"name": "r²SCAN+rVV10", "program": "dft", "known_error": "Its classing of a given order agreed with a second analysis for all 137 antiferromagnets in our tests, so it is as sure as the calculated order and structure."}, "notes": ["These values belong to the calculated collinear order, which may well not be the real one, and another order would have others.", "The values leave out spin–orbit coupling.", "The remaining notes are on the crystal's structure and ground state.", "Few compounds of Pa have been made, so a missing competing phase is likelier than usual.", "A partly filled 5f shell has several states in r²SCAN, and a calculation can end in one that is up to 0.1 eV per atom above the lowest, with another gap and another ranking of the magnetic orders.", "The moments on protactinium are the spins alone, without the orbital moment, which opposes the spin and is usually as large or larger. The real moments on protactinium, and their order, may be quite different, or they may vanish.", "r²SCAN puts the filled 5f levels of protactinium too high and the empty ones too low, which can close a gap.", "r²SCAN+rVV10 can give a metal moments that are too large, or that the real one lacks, and can choose the wrong order."], "values": {"is_altermagnet": false, "largest_spin_moment_within_a_sphere_μB": 1.23}, "structure": {"cell": {"a": 7.591, "b": 13.159, "c": 8.711, "beta": 106.9}, "sites": [["Cs", "2a", 0, 0, 0], ["Cs", "4g", 0, 0.3302, 0], ["La", "4h", 0, 0.1655, 0.5], ["Pa", "2d", 0, 0.5, 0.5], ["Se", "4i", 0.2432, 0, 0.6951], ["Se", "8j", 0.2248, 0.3385, 0.6926]], "relaxed_in": "r²SCAN+rVV10", "starting_structure": "a calculated one from the Alexandria database"}, "ground_state": {"method": "r²SCAN+rVV10", "program": "dft", "energy_above_hull_meV_per_atom": 15, "magnetic_order": "antiferromagnetic"}, "notes_on_the_results": {"notes": ["In the calculated order, spins are parallel out to 7.59 Å, and opposed in all of the Pa–Pa pairs at 8.71 Å and in all at 9.75 Å. The real crystal's pattern can be another.", "It isn't an altermagnet, since a translation takes one spin's atoms to the other's, which makes the two spins' bands the same at every k-point. None of the orders that were searched is one."]}}